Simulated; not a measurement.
{"formula": "SrPtZn", "space_group": "P6_3/mmc", "property": "relaxed structure and formation energy", "method": {"name": "r²SCAN", "program": "our DFT code", "known_error": "On alloys and other crystals with few anions or none in our tests, it missed measured formation enthalpies by 0.05 eV per atom and volumes by 1.5% on average. Its competing phases and elements may have used any of our builds. Put on one zero, their energies agreed within 0.13 meV per atom in nine of ten, but about one magnetic run in fifty ended in another state."}, "notes": ["A learned potential took the relaxation's first steps, and DFT finished it. No distortion of lower symmetry was looked for, except any that an order of spins or orbitals brings, so the crystal may be unstable against one.", "The values with spin–orbit coupling rest on a further run, with no atom moved. All the others leave it out. In our tests on six compounds, our DFT code and VASP differed by 0.01 eV per atom on average in the coupling's effect on the formation energy.", "The hull is built from a list of measured and predicted phases of these elements, in the same method. Most of those were relaxed by a learned potential and then loosely by DFT, which in a few left the potential's cell as it was.", "In our tests the cohesive energies of 22 transition metals missed by 0.4 eV per atom on average, and a compound carries its elements' errors in proportion.", "The states at the Fermi level are averaged over about 0.1 eV.", "The formation energy is relative to fcc Sr (ferromagnetic in r²SCAN, unlike the real metal; the moments lower that metal by about 8 meV per Sr atom), fcc Pt and hcp Zn."], "values": {"formation_energy_eV_per_atom": -0.78, "energy_above_hull_meV_per_atom": 0, "cohesive_energy_eV_per_atom": 3.76, "band_gap_eV": 0.0, "states_at_fermi_level_per_eV_per_atom": 0.36, "unenhanced_sommerfeld_coefficient_mJ_per_K2_per_mol_of_atoms": 0.85, "density_g_per_cm3": 8.2, "volume_Å3_per_atom": 23.5, "magnetic_order": "none", "formation_energy_with_spin_orbit_eV_per_atom": -0.744, "band_gap_with_spin_orbit_eV": 0.0, "states_at_fermi_level_with_spin_orbit_per_eV_per_atom": 0.38, "dimensions_of_bonding": 3, "is_polar": false, "nearest_neighbours_Å": {"Pt–Zn": 2.52, "Sr–Pt": 3.3}, "neighbours": {"Sr": "6 Pt at 3.30 Å and 6 Zn at 3.30 Å", "Pt": "3 Zn at 2.52 Å and 6 Sr at 3.30 Å", "Zn": "3 Pt at 2.52 Å and 6 Sr at 3.30 Å"}, "lowest_mixture_of_other_formulas": [{"formula": "Sr2Pt2Zn", "space_group": "Immm", "share_of_atoms": 0.556, "formation_energy_eV_per_atom": -0.839, "structure_is_by_analogy": true}, {"formula": "SrPtZn2", "space_group": "Pnma", "share_of_atoms": 0.444, "formation_energy_eV_per_atom": -0.632, "structure_is_by_analogy": true}], "energy_above_that_mixture_meV_per_atom": -33}, "structure": {"cell": {"a": 4.36, "c": 8.565}, "sites": [["Sr", "2a", 0, 0, 0], ["Pt", "2c", "1/3", "2/3", 0.25], ["Zn", "2d", "1/3", "2/3", 0.75]], "relaxed_in": "r²SCAN", "before_relaxation": {"source": "a calculated one from the Alexandria database", "space_group": "P6_3/mmc", "cell": {"a": 4.419, "c": 8.514}, "sites": [["Sr", "2a", 0, 0, 0], ["Pt", "2c", "1/3", "2/3", 0.25], ["Zn", "2d", "1/3", "2/3", 0.75]]}}, "notes_on_the_results": {"notes": ["Another structure of this formula, one built by analogy with a form of SrMgPt, in space group Pnma, lies 8 meV per atom above the crystal.", "The relaxed crystal is itself among the listed phases, one from Alexandria.", "No lower state came from starting with parallel spins."]}, "run_times": {"relaxation_and_ground_state": ["The learned potential PET-MAD, first guess at the structure, which DFT may not use (6 atoms): 9 s on 4 vCPUs (AMD EPYC).", "Our DFT code, r²SCAN single point, 5 runs (6 atoms): from 7 s (81 k-points, spin-polarised) to 10 s (320 k-points, spin-polarised, light settings) on 4 vCPUs (Intel Xeon), summing to 40 s.", "Our DFT code, r²SCAN relaxation (6 atoms, 405 k-points, 5 steps): 21 s on 4 vCPUs (Intel Xeon).", "Our DFT code, r²SCAN relaxation (6 atoms, 726 k-points, 5 steps): 5 s on 16 vCPUs (AMD EPYC).", "Our DFT code, r²SCAN single point with band energies (6 atoms, 405 k-points, bands at 147 k-points): 14 s on 4 vCPUs (Intel Xeon).", "Our DFT code, r²SCAN single point with density of states (6 atoms, 196 k-points, 1,568-point k-mesh for the density of states): 15 s on 4 vCPUs (Intel Xeon).", "Our DFT code, r²SCAN+SOC single point with density of states (6 atoms, 196 k-points, 1,568-point k-mesh for the density of states): 8 s on 16 vCPUs (AMD EPYC).", "Together these used 10 vCPU-minutes."]}}